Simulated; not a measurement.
{"formula": "TiVZn4", "space_group": "P4/mmm", "property": "magnetocrystalline anisotropy and orbital moments", "method": {"name": "r²SCAN with spin–orbit coupling, in the projected form, by second variation, summed by tetrahedra, without the spins' canting", "program": "dft", "known_error": "On 20 ferromagnetic metals in our tests, given their measured structures and orders, it had the measured easy direction for 16 and the anisotropy constant within a factor of two for 10, but another order can reverse its sign. r²SCAN has no unique form for spins that can tilt. On 60 random magnets with small cells, in the DFT code but with smearing, older PAW data and coarser k-meshes, the spin–orbit part in its multicollinear form, which we trust less, differed from the projected form's by a median of 21%, and had the other sign for 6."}, "notes": ["The anisotropy is for 0 K, and includes the dipolar energy. We haven't tested the orbital moments against measurements.", "The remaining notes are on the crystal's structure and ground state.", "r²SCAN can give a metal moments that are too large, or that the real one lacks, and can choose the wrong order."], "caution": "The crystal's structure or ground state is in some doubt; see the notes after the results.", "values": {"anisotropy_constant_MJ_per_m3": 0.024, "anisotropy_energy_meV_per_magnetic_atom": 0.0064, "easy_axis": "a", "hard_axis": "c", "direction_is_clear_of_the_k_point_error": true, "orbital_moments_μB": {"spins along a": {"Ti": -0.008, "V": -0.018}, "spins along b": {"Ti": -0.009, "V": -0.023}}}, "structure": {"cell": {"a": 2.747, "c": 11.292}, "sites": [["Ti", "1a", 0, 0, 0], ["V", "1d", 0.5, 0.5, 0.5], ["Zn", "2g", 0, 0, 0.335], ["Zn", "2h", 0.5, 0.5, 0.1749]], "relaxed_in": "r²SCAN", "starting_structure": "a calculated one from the Alexandria database"}, "ground_state": {"method": "r²SCAN", "program": "dft", "energy_above_hull_meV_per_atom": 64, "magnetic_order": "ferrimagnetic"}, "notes_on_the_results": {"notes": ["In the calculated order, spins are opposed in 1/4 of the Ti–Ti pairs at 2.75 Å and in half of the V–V pairs at 2.75 Å. The real crystal's pattern can be another.", "Spin–orbit coupling is added to the collinear state by second variation. In r²SCAN the spin moments within atomic spheres are Ti ±0.73, V ±1.10 μB. The magnetic atoms are taken to be those of Ti and V.", "The easiest direction is a. Spins along b cost 0.0064 meV per magnetic atom more, and along c, the hardest, 0.0160. The barrier between the first two is K = 0.0241 MJ/m³, to within about 0.0027 from the k-points and how they are summed. The order has less symmetry than the crystal, and these directions are for one of its domains.", "In meV per magnetic atom, the energy along b less that along a is made of −0.0104 from spin–orbit coupling in second variation with smearing, +0.0014 from removing the smearing and +0.0153 from the dipolar fields between the atoms (without a sample's shape). Half the change in each element's spin–orbit energy is Ti −0.0009, V −0.0114, Zn +0.0019. That splits what two elements cause together equally between them, and would add up to the first part if second order were exact.", "Orbital moments are means over a site's atoms, projected on orthogonalised (Löwdin) atomic orbitals, in second variation, and positive where parallel to the atom's spin.", "The dipolar part is summed over the spin density of the run without spin–orbit coupling. It leaves out each atom's field on itself, taking an atom to be all the points that lie nearest to it. With touching spheres as the atoms, it would be +0.0158 meV per magnetic atom, in place of +0.0153.", "In its projected form, r²SCAN sees the spin density only along the direction that is being tested, so a tilt of the spins away from that direction has no exchange field. Symmetry lets the spins cant when they lie along some of these directions. The projected form leaves out the energy of that canting, which can exceed the whole anisotropy, and reverse its sign.", "The finest k-mesh has 896 points. The directions' energies are summed on it by tetrahedra, which have no smearing but converge more slowly with the k-mesh. The density, the spin and orbital moments and the elements' shares have a Gaussian smearing of 0.1 eV. The PAW data and the cutoff, of 429 eV, are the defaults of the DFT code.", "The remaining notes are on the crystal's structure and ground state.", "Its opposed Ti and V moments are equal, as in an antiferromagnet, and it counts as ferrimagnetic only because the cell that was calculated lacks the symmetry that relates their sites in the structure that is given.", "In its magnetic order, a distortion shifts atoms by up to 0.02 Å, which is averaged out in the structure that is given."]}, "run_times": {"this_property": ["r²SCAN single point (24 atoms, 112 k-points, spin-polarised): 84 s on 8 vCPUs (Intel Xeon).", "NumPy and SciPy, dipolar sum over the spin density: 16 s on 8 vCPUs (Intel Xeon).", "r²SCAN single point with force-theorem magnetic anisotropy, continued from the converged state, 2 runs (24 atoms, 112 k-points, spin-polarised): 4.1 min and 12 min (896-point k-mesh for the non-self-consistent bands) on 8 vCPUs (Intel Xeon).", "Together these used 2.3 vCPU-hours."]}}